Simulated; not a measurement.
{"property": "adsorption energy", "adsorbate": "cyclohexene", "adsorbate_name": "cyclohexene", "adsorbate_formula": "C6H10", "surface": "bare Cu(111)", "series": ["Adsorption of cyclohexene on the metals, nitrides and oxides that meet in selective deposition, changing the surface"], "definition": "The energy of the slab with one adsorbate, less those of the relaxed clean slab and the free adsorbate, so that a negative one means binding. It has no zero-point, thermal or spin–orbit term.", "method": "Plane-wave PAW DFT, with a dipole correction and Gaussian smearing of 0.2 eV, extrapolated to none. r²SCAN+rVV10 relaxed the slabs at a cutoff of 570 eV with a shifted 2×2 mesh, and their energies are single points with a shifted 4×4 mesh. rev-vdW-DF2 and vdW-DF2 each relaxed the lowest structure and its references again, with no search of its own (so a looser form may be lower in it) and with the slab scaled to its own lattice, at 510 eV (570 for vdW-DF2). The free adsorbate is in a box, at Γ with 0.01 eV of smearing, relaxed from a conformer that the learned potential OrbMol chose. The DFT code's cutoffs are the middle of a smooth edge, and its single points have its search for lower electronic states. The slab's runs have no spin.", "slab": "The slab was cut from the bulk crystal, with 4 atomic layers. The lowest 2 are held at the bulk's places. Its cell has 64 Cu, and one adsorbate on one side, which is 1.14 per nm².", "search": "The learned potential PET-MAD with D3 and another learned potential proposed poses from 240 starts and 48 further moves. DFT took a few steps in 5 trials, and went on to relax 1. The search was for the whole molecule, and didn't look for its reactions, whose products may lie much lower. Starts were put in contact, so a barrier may lie between the gas and a structure here.", "known_errors": "Against 16 measured energies of NH₃ and small organic molecules on Cu, Ag, Au and Pt, r²SCAN+rVV10 failed our check. It missed them by 0.22 eV on average (31% of their mean), always binding too strongly, and changes between like cases by 0.22 eV (42%). The other methods' errors in the energies were 11% in rev-vdW-DF2, 34% in vdW-DF2 and 55% in RPBE (4 cases). Against the RPA on its own structures, on Cu, Ru, Mo and TiN, r²SCAN+rVV10 bound molecules more strongly by 0.42 eV on average (44%, in 38 cases), and atoms and radicals by 0.45 eV (12%, in 17). rev-vdW-DF2 did so by 21% and 13%. In 70 random cases, two searches that were at least as thorough as this one differed by over 0.05 eV in five (by up to 1.2 eV, or about 50%), and in a sixth only one of them found a minimum with the molecule whole. So a lower structure is missed in a few per cent or more. In 25 cases, 1.3 to 2 times the area moved the energy by 0.02 eV on average (1%), and 0.19 at most. On ten metallic faces two more held layers moved CO's and O's energies by 0.06 eV on average (2%), and by 0.13 at most.", "adsorption_energy_eV": {"r²SCAN+rVV10": -0.8, "rev-vdW-DF2": -0.61, "vdW-DF2": -0.47}, "agreement": "The 3 functionals agree on the sign. They span 0.33 eV, or 41% of r²SCAN+rVV10's value.", "log10_of_the_desorption_rate_per_s": {"about": "Only an estimate, which takes the binding energy for the barrier. Its prefactor of 1e16 per second is assumed, and could be off by two or three powers of ten. Each 0.1 eV of error in the energy is about another, and r²SCAN+rVV10 mostly binds too strongly, so the true rate is probably higher, and may lie outside the range. A reaction may come first.", "150 °C": {"r²SCAN+rVV10": 6, "range_over_the_functionals": [6, 10]}, "300 °C": {"r²SCAN+rVV10": 9, "range_over_the_functionals": [9, 12]}}, "in_r²SCAN+rVV10": {"geometry": {"about": "A bond here is a distance within 0.4 Å of the sum of two covalent radii, or 0.3 Å with H, and a partial one within about 0.7 Å.", "binding": "Its C is near enough to the surface's Cu for a long or partial bond.", "bonds_to_the_surface": {"adsorbate C (which had bonds to 2 C and 1 H) to surface Cu": {"ang": [2.51], "bond_index_ICOBI": [0.09]}}, "height_of_its_lowest_C_over_the_outermost_Cu_ang": 2.58, "its_most_changed_bonds_free_and_adsorbed_ang": {"C–C": [[1.332, 1.354], [1.527, 1.522], [1.499, 1.502], [1.525, 1.523]]}, "angles_free_and_adsorbed_deg": {"at its bonded C": [[117.2, 119.3, 123.5], [117.3, 119.0, 122.9]]}, "largest_move_in_the_slab_but_for_H_ang": {"Cu": 0.17}, "shortest_distance_to_its_periodic_images_ang": 5.83}, "parts_of_the_energy_eV": {"straining_the_slab": 0.08, "straining_the_adsorbate": 0.07, "between_its_periodic_images_without_the_slab": 0.0, "joining_the_two_in_those_shapes": -0.95}, "rVV10's_term_within_the_whole_eV": -0.5, "bader_charges_e": {"net_on_the_adsorbate's_atoms": 0.01, "at_its_closest_bonds_before_and_after": {"adsorbate C (which had bonds to 2 C and 1 H)": [-0.05, -0.09], "surface Cu": [-0.03, 0.1]}}, "dipole_of_the_free_adsorbate_debye": 0.39, "work_function_clean_and_covered_eV": [4.93, 3.86], "d_band_centre_of_the_clean_site_from_the_fermi_level_eV": {"Cu": -2.6}, "structure": {"about": "In Å, from the slab's nearest atom, with z along the outward normal.", "cell_ang": [[10.07, 0.0, 0.0], [-5.035, 8.721, 0.0], [0.0, 0.0, 27.0]], "adsorbate": ["C 1.77 -2.65 2.60", "C 0.56 -2.05 2.60", "C 0.34 -0.66 3.11", "C 1.51 -0.15 3.94", "C 2.84 -0.48 3.28", "C 3.01 -1.98 3.11", "H 1.83 -3.72 2.40", "H -0.32 -2.65 2.37", "H 0.16 0.04 2.27", "H -0.60 -0.64 3.68", "H 1.48 -0.62 4.93", "H 1.41 0.93 4.10", "H 3.68 -0.06 3.83", "H 2.86 0.00 2.28", "H 3.27 -2.44 4.08", "H 3.87 -2.20 2.45"], "nearest_atoms_of_the_slab": ["Cu 0.00 0.00 0.00", "Cu 2.53 -0.01 0.00", "Cu 3.81 -2.21 0.00", "Cu 1.27 -2.21 0.19", "Cu -1.27 -2.21 0.00", "Cu 2.54 -4.40 0.00", "Cu -0.01 -4.41 -0.01", "Cu 5.05 -0.02 0.01", "Cu 3.79 2.16 0.02", "Cu 1.27 2.17 0.02", "Cu -1.25 2.16 0.02", "Cu 6.30 -2.20 0.02", "Cu 5.05 -4.39 0.02", "Cu -2.51 -0.02 0.01", "Cu -2.52 -4.39 0.02", "Cu 1.27 -6.57 0.02"]}}, "as_the_other_functionals_relaxed_it": {"rev-vdW-DF2": {"lattice_longer_by_percent": 1.3, "distance_from_its_C_to_Cu_ang": 2.73}, "vdW-DF2": {"lattice_longer_by_percent": 5.4, "binding": "No atom of it is within bonding distance of the surface, and it has no ordinary hydrogen bond.", "distance_from_its_H_to_Cu_ang": 2.64}}, "orbital_levels_from_the_vacuum_eV": {"about": "An empty level within 1.2 eV of the vacuum is left out.", "r²SCAN+rVV10": {"free_adsorbate": {"highest_filled": -5.91}}}, "runs_below": "They are those on the slab with its adsorbate, and any that ran out of memory. The references' had like inputs, and are left out with their warnings. The first steps were stopped after six on purpose, which the DFT code can call a failure.", "run_times": ["relaxations with a learned potential, and not DFT (80 atoms): 19 s on one shared H100.", "search for poses with the learned potential PET-MAD-S 1.6.0 and D3 (80 atoms): 1,070 s on 16 vCPUs (AMD EPYC).", "r²SCAN+rVV10 first steps from several poses in the DFT code, 2 runs (80 atoms): 240 to 1,095 s each on 8 vCPUs (AMD EPYC).", "r²SCAN+rVV10 relaxation (80 atoms): 674 s on 8 vCPUs (AMD EPYC).", "r²SCAN+rVV10 single point (80 atoms): 539 s on 16 vCPUs (AMD EPYC).", "rev-vdW-DF2 relaxation (80 atoms): 848 s on 8 vCPUs (AMD EPYC).", "rev-vdW-DF2 single point (80 atoms): 110 s on 16 vCPUs (AMD EPYC).", "vdW-DF2 relaxation (80 atoms): 779 s on 8 vCPUs (AMD EPYC).", "vdW-DF2 single point (80 atoms): 113 s on 16 vCPUs (AMD EPYC)."]}